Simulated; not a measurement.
{"formula": "Cu3(AsO4)2", "space_group": "P-1", "property": "band gap and magnetic moments under pressure", "method": {"name": "r²SCAN, from cells of slightly less and more volume with the shape and atoms relaxed, at 0 K", "program": "dft", "known_error": "In our tests of r²SCAN on nine mostly stiff crystals without moments, the gap's dE/d ln V was on average 1.0 eV from the measured one and its dE/dP 7 meV per GPa, though a soft crystal's error per GPa can be many times that, and those tests say nothing of a magnet's slopes."}, "notes": ["The remaining notes are on the crystal's structure and ground state.", "r²SCAN can choose the wrong magnetic order, or give one to a crystal that really has none."], "caution": "Some of these results are doubtful; see the notes after them.", "structure": {"cell": {"a": 5.038, "b": 5.499, "c": 6.344, "alpha": 71.34, "beta": 86.68, "gamma": 68.29}, "sites": [["Cu", "1a", 0, 0, 0], ["Cu", "2i", 0.2623, 0.1997, 0.3288], ["As", "2i", 0.3616, 0.346, 0.7825], ["O", "2i", 0.1426, 0.6635, 0.6392], ["O", "2i", 0.2157, 0.2127, 0.0236], ["O", "2i", 0.315, 0.6551, 0.1607], ["O", "2i", 0.3789, 0.1232, 0.6379]], "relaxed_in": "r²SCAN", "starting_structure": "a calculated one from the Materials Project"}, "values": {"gap_slope_with_pressure_meV_per_GPa": null, "gap_slope_with_log_volume_eV": null, "least_direct_gap_slope_with_log_volume_eV": 0.93, "log_moment_slope_with_log_volume": 0.03, "hydrostatic_bulk_modulus_GPa": 49.5}, "ground_state": {"method": "r²SCAN", "program": "dft", "energy_above_hull_meV_per_atom": 0, "band_gap_eV": 1.43, "magnetic_order": "antiferromagnetic"}, "notes_on_the_results": {"notes": ["With 2% less and more volume (steps of 0.02 in ln V), and the shape and atoms relaxed, in the same magnetic order, the pressure changes by +1.13 and −0.85 GPa, which is a bulk modulus of 49.5 GPa. Each 1% of volume changes a by 0.18%, b by 0.60% and c by 0.14%, and the angles too.", "The r²SCAN gap changes by −17 meV when squeezed and by +7 meV when stretched. Those make no single slope, as the bottom of the conduction bands moves to another k-point when squeezed. The squeezed side alone gives a dE/d ln V of 0.85 eV and the stretched side 0.37, and neither counts as a result.", "The least direct gap changes by −23 meV when squeezed and by +15 meV when stretched, so its dE/d ln V is 0.93 eV and its dE/dP is −18.7 meV per GPa. The two sides differ, so that slope is rough.", "The integral of the spin density's size, which is 0.22 μB per atom, changes by −0.06% when squeezed and by +0.05% when stretched, so d ln m/d ln V is 0.03.", "A slope of under 1 eV in the volume is within the method's error, so even its sign is unsure.", "The remaining notes are on the crystal's structure and ground state.", "Without a U, the gap in r²SCAN of a compound with moments on an open d shell can be several times too narrow."]}, "run_times": {"this_property": ["r²SCAN relaxation in a fixed cell, 11 runs (26 atoms, 140 k-points, spin-polarised): from 31 s (1 step) to 86 s (5 steps) on 16 vCPUs, summing to 11 min.", "r²SCAN single point with band energies, 3 runs (26 atoms, 140 k-points, bands at 96 k-points, spin-polarised): 38 to 46 s each on 16 vCPUs, summing to 2.0 min.", "Together these used 3.5 vCPU-hours."]}}